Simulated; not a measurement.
{"material": "amorphous Si₅₇Ca₄₃ oxynitride with 31% N", "nominal_atomic_percent": {"Ca": 18.23, "N": 17.86, "O": 39.75, "Si": 24.16}, "how_its_cells_were_made": "The learned potential PET-MAD-S 1.6 cooled 6 melts of about 101 atoms (starting temperature 3600 to 4200 K) at 78 to 92 K/ps, with its pressure corrected to DFT's, to 45% of their starting temperature, and then to 300 K in a few ps. VASP, in r²SCAN+rVV10 without spin, then relaxed each glass's atoms and volume at 0 K. Springs kept the hot anions from pairing. So fast a quench leaves more disorder than a real glass has, and the composition may really crystallise or unmix.", "cell": "Number 6 of 6. One cell's values scatter about the glass's.", "atoms_in_the_cell": {"Ca": 18, "N": 18, "O": 41, "Si": 25}, "structure": {"method": "A learned potential's quench, last relaxed in r²SCAN+rVV10 by our DFT code.", "cubic_cell_side_angstrom": 11.026, "positions_angstrom": {"Ca": [[9.69, 3.91, 8.84], [9.56, 4.95, 1.38], [9.29, 4.29, 4.81], [1.94, 4.13, 7.73], [7.85, 1.05, 6.73], [4.22, 7.16, 5.7], [2.4, 8.4, 0.31], [1.78, 4.52, 3.51], [1.06, 9.21, 6.76], [10.91, 10.3, 1.56], [3.83, 0.01, 7.26], [8.22, 9.97, 3.74], [3.67, 2.45, 0.78], [6.38, 4.3, 0.43], [10.62, 7.14, 9.21], [5.69, 10.48, 9.91], [9.96, 10.73, 9.2], [1.14, 1.1, 4.43]], "N": [[3.88, 0.49, 4.74], [7.98, 1.63, 1.74], [4.27, 4.68, 1.63], [8.09, 9.27, 5.99], [6.17, 8.82, 0.46], [4.35, 7.25, 1.89], [0.53, 2.57, 9.05], [4.45, 3.84, 9.6], [10.36, 7.47, 5.58], [10.55, 1.65, 0.64], [6.3, 2.53, 7.82], [6.13, 5.65, 3.51], [6.57, 5.28, 8.38], [5.23, 6.35, 10.45], [1.51, 0.04, 8.23], [9.03, 6.26, 3.43], [1.93, 6.78, 6.56], [7.5, 6.29, 1.06]], "O": [[1.42, 2.21, 6.49], [0.72, 5.45, 1.83], [2.01, 1.08, 10.8], [8.57, 6.84, 7.35], [8.08, 0.54, 10.08], [7.24, 3.31, 3.74], [6.17, 10.44, 7.57], [10.02, 3.28, 2.88], [10.93, 5.5, 7.65], [6.09, 2.04, 10.72], [1.01, 9.94, 4.69], [7.24, 0.84, 4.37], [1.82, 9.49, 2.19], [10.14, 0.99, 7.3], [3.34, 9.96, 10.13], [2.75, 2.33, 3.11], [7.54, 7.52, 9.57], [10.15, 0.67, 3.17], [5.01, 9.89, 2.75], [3.55, 5.71, 4.15], [3.23, 8.77, 4.29], [3.84, 6.07, 8.11], [6.39, 4.69, 5.92], [1.65, 3.51, 0.29], [5.43, 9.28, 5.3], [6.82, 8.1, 3.0], [3.43, 8.69, 7.4], [5.35, 1.75, 2.64], [10.92, 5.3, 10.46], [0.38, 4.94, 5.17], [8.5, 3.65, 6.92], [1.74, 7.61, 9.19], [4.34, 1.15, 9.09], [0.68, 9.85, 10.51], [6.14, 7.76, 7.25], [0.91, 7.43, 3.6], [2.54, 6.02, 0.01], [10.08, 8.87, 7.86], [9.86, 8.77, 2.95], [8.33, 3.33, 10.68], [4.75, 3.22, 4.61]], "Si": [[4.96, 5.33, 9.08], [6.96, 1.78, 3.11], [6.51, 9.24, 6.55], [2.71, 7.34, 7.95], [4.06, 6.02, 0.63], [9.76, 1.87, 2.12], [7.49, 6.58, 2.77], [5.55, 8.55, 1.98], [6.05, 4.21, 4.43], [1.21, 5.09, 0.37], [6.95, 3.96, 7.29], [0.77, 2.2, 10.69], [4.53, 5.81, 2.91], [6.67, 7.3, 10.98], [1.69, 8.89, 3.67], [7.77, 1.82, 11.01], [4.36, 9.99, 4.25], [7.17, 6.84, 8.13], [1.96, 10.73, 9.83], [0.41, 6.17, 6.22], [0.65, 1.45, 7.73], [9.22, 8.2, 6.63], [10.24, 7.45, 3.81], [4.15, 1.89, 3.83], [5.29, 2.43, 9.14]]}}, "density": {"method": "The volume that VASP's r²SCAN+rVV10 gave after the learned potential's quench.", "known_error": "It was 4% from the measured density (root mean square) in 45 oxide glasses and dense films.", "g_per_cm3": 2.89}, "thermal_conductivity": {"method": "Calculated by the harmonic theory of Allen and Feldman, in r²SCAN+rVV10 without spin, by our plane-wave PAW DFT code. That relaxed the cell's atoms again at its volume, to 0.003 eV/Å, and found its force constants by perturbation theory, at 500 eV and Γ. They were interpolated to 4×4×4 wavevectors, with the long-ranged forces of the Born charges. A mode's diffusivity sums its couplings to the others by the heat flux, and we gave that sum's delta function a Gaussian's standard deviation of 1.3 meV, which is four spacings of the lower half of the modes. The modes have Bose–Einstein statistics, and the structure is frozen at every temperature. Anharmonicity, the long free paths of sound waves, any electrons' heat and a film's interfaces are left out.", "known_error": "It usually reads low, and it failed its check on films. For about 55 bulk oxide glasses at room temperature, it gave a median 0.8 of the measured value, and 0.65 to 1.1 for eight in ten. About a quarter of those were measured as diffusivities, which we multiplied by our own heat capacities. For 19 oxide and nitride films the median was 0.8 too, but that range was 0.5 to 1.6, and it predicted the changes between one laboratory's films no better than assuming none. In–Zn and In–Ga–Zn oxides read 0.45 to 0.75, and no oxide of Hf or Zr could be checked. Other temperatures are nearly unchecked, and the cold values can be much lower still, as Si₃N₄'s was at 100 K.", "at_300_k_w_per_m_k": 0.894, "along_x_y_and_z_at_300_k_w_per_m_k": [0.89, 0.814, 0.977], "by_temperature_w_per_m_k": {"100 K": 0.46, "150 K": 0.635, "200 K": 0.753, "250 K": 0.834, "300 K": 0.894, "400 K": 0.973, "500 K": 1.02, "600 K": 1.05}}, "dielectric_response": {"method": "Perturbation theory in r²SCAN+rVV10 by our DFT code, on a shifted 2×2×2 mesh, with the ions' part from the harmonic modes at Γ. One soft mode can dominate that part in a cell.", "known_error": "These weren't themselves checked against measurements. In 356 oxide cells both constants were a median 2% above those of a method in VASP, whose static constant erred by about 25% against measured oxides. That one was 1.6 to 1.8 times too high for five of nine films with much La or Zr, and only 0.4 to 0.6 of the four highest measured constants, those of Nb₂O₅, SrTa₂O₆, LaLuO₃ and a bismuth borate.", "electronic_dielectric_constant": 3.09, "static_dielectric_constant": 10.7, "mean_born_charges_e": {"Ca": 2.38, "N": -2.22, "O": -1.91, "Si": 3.02}}, "run_times": ["r²SCAN+rVV10 relaxation, perturbation theory with a field and Allen–Feldman sums in our DFT code (102 atoms): 427 s on 16 vCPUs (AMD EPYC)."]}